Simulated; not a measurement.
{"material": "amorphous Zn₆₉Sn₂₄Al₇ oxide", "nominal_atomic_percent": {"Al": 3.08, "O": 56.04, "Sn": 10.55, "Zn": 30.33}, "how_its_cells_were_made": "The learned potential PET-MAD-S 1.6 cooled 6 melts of about 99 atoms (starting temperature 3100 to 3500 K) at 67 to 230 K/ps, with its pressure corrected to DFT's, to 45% of their starting temperature, and then to 300 K in a few ps. VASP, in r²SCAN+rVV10 without spin, then relaxed each glass's atoms and volume at 0 K. Springs kept the hot anions from pairing. So fast a quench leaves more disorder than a real glass has, and the composition may really crystallise or unmix.", "cells": 6, "density": {"method": "The volume that VASP's r²SCAN+rVV10 gave after the learned potential's quench.", "known_error": "It was 4% from the measured density (root mean square) in 45 oxide glasses and dense films.", "g_per_cm3": 5.84}, "thermal_conductivity": {"method": "Calculated by the harmonic theory of Allen and Feldman, in r²SCAN+rVV10 without spin, by our plane-wave PAW DFT code. That relaxed each cell's atoms again at its volume, to 0.003 eV/Å, and found its force constants by perturbation theory, at 500 eV and Γ. They were interpolated to 4×4×4 wavevectors, with the long-ranged forces of the Born charges. A mode's diffusivity sums its couplings to the others by the heat flux, and we gave that sum's delta function a Gaussian's standard deviation of 1 meV, which is four spacings of the lower half of the modes. The modes have Bose–Einstein statistics, and the structure is frozen at every temperature. Anharmonicity, the long free paths of sound waves, any electrons' heat and a film's interfaces are left out.", "known_error": "It usually reads low, and it failed its check on films. For about 55 bulk oxide glasses at room temperature, it gave a median 0.8 of the measured value, and 0.65 to 1.1 for eight in ten. About a quarter of those were measured as diffusivities, which we multiplied by our own heat capacities. For 19 oxide and nitride films the median was 0.8 too, but that range was 0.5 to 1.6, and it predicted the changes between one laboratory's films no better than assuming none. In–Zn and In–Ga–Zn oxides read 0.45 to 0.75, and no oxide of Hf or Zr could be checked. Other temperatures are nearly unchecked, and the cold values can be much lower still, as Si₃N₄'s was at 100 K.", "numerical_tests": "In tests on three to fourteen oxide cells each, other k-points, a higher cutoff or HSE06 moved the value at 300 K by under 2%. Twice the atoms moved Al₂O₃'s by 2%, and SiO₂'s by −1 ± 8%. VASP's force constants, with our own sum, agreed within 3% in two cells.", "at_300_k_w_per_m_k": 0.8, "its_standard_error_over_the_cells": 0.02, "by_cell_at_300_k_w_per_m_k": {"1": 0.743, "2": 0.829, "3": 0.773, "4": 0.86, "5": 0.832, "6": 0.765}, "thermal_diffusivity_at_300_k_mm2_per_s": 0.297, "by_temperature_w_per_m_k": {"100 K": 0.455, "150 K": 0.596, "200 K": 0.691, "250 K": 0.756, "300 K": 0.8, "400 K": 0.854, "500 K": 0.883, "600 K": 0.9}}, "minimum_thermal_conductivity": {"method": "Cahill and Pohl's formula, for comparison, with the speeds of sound from Voigt's averages of VASP's r²SCAN+rVV10 elastic constants. For those a learned potential proposed how the ions follow a strain.", "known_error": "For about 75 oxides and nitrides, the value at 300 K was a median 1.0 times the measured one, and 0.7 to 1.6 for eight in ten. Such cells' Young's moduli average about a fifth under the measured ones, so the speeds are probably a tenth low.", "longitudinal_and_transverse_speeds_km_per_s": [5.23, 2.64], "at_300_k_w_per_m_k": 0.98, "at_high_temperature_w_per_m_k": 1.1}, "thermodynamics": {"method": "Our harmonic sums over the same r²SCAN+rVV10 modes of our DFT code, at constant volume.", "known_error": "They weren't checked against measurements. They leave out anharmonicity, expansion, the glass transition and the configurational entropy.", "heat_capacity_j_per_g_k": {"100 K": 0.208, "150 K": 0.3, "200 K": 0.372, "250 K": 0.424, "300 K": 0.461, "400 K": 0.509, "500 K": 0.535, "600 K": 0.551}, "vibrational_entropy_at_300_k_j_per_k_and_mole_of_atoms": 21.7, "zero_point_energy_mev_per_atom": 63.1}, "vibrations": {"method": "Our sums over the same harmonic r²SCAN+rVV10 modes and Allen–Feldman diffusivities of our DFT code, with the cells pooled. A participation ratio is 1 where all atoms share a mode's energy equally.", "known_error": "They weren't checked against measurements. In four cells of various glasses, VASP's wavenumbers agreed within about 5 cm⁻¹ (root mean square). So small a cell describes the lowest band poorly, and overstates a localised mode's participation ratio.", "columns": ["per cent of the modes", "their mean diffusivity in mm²/s", "per cent of the conductivity at 300 K", "their mean participation ratio at Γ", "per cent of the infrared intensity at Γ, by the Born charges of every cell"], "by_wavenumber_per_cm": {"0 to 50": [1.6, 0.864, 5.9, 0.17, 0.2], "50 to 100": [9.3, 0.431, 17.2, 0.28, 1.3], "100 to 150": [12.8, 0.372, 19.9, 0.32, 2.3], "150 to 200": [9.8, 0.367, 14.7, 0.36, 3.3], "200 to 250": [8.3, 0.317, 10.3, 0.38, 5.3], "250 to 300": [7.2, 0.215, 5.8, 0.37, 6.6], "300 to 350": [6.0, 0.179, 3.8, 0.29, 10.9], "350 to 400": [6.5, 0.194, 4.2, 0.28, 12.9], "400 to 450": [6.5, 0.223, 4.5, 0.26, 15.5], "450 to 500": [6.4, 0.225, 4.1, 0.25, 10.9], "500 to 550": [6.1, 0.223, 3.6, 0.25, 9.2], "550 to 600": [5.9, 0.207, 2.9, 0.22, 6.8], "600 to 650": [5.2, 0.166, 1.9, 0.17, 5.0], "650 to 700": [3.9, 0.11, 0.8, 0.11, 3.8], "700 to 750": [2.5, 0.072, 0.3, 0.07, 2.5], "750 to 800": [1.2, 0.052, 0.1, 0.05, 1.9], "800 to 850": [0.7, 0.038, 0.0, 0.03, 1.4], "850 to 900": [0.1, 0.015, 0.0, 0.02, 0.3]}}, "dielectric_response": {"method": "Perturbation theory in r²SCAN+rVV10 by our DFT code, on a shifted 2×2×2 mesh, with the ions' part from the harmonic modes at Γ. One soft mode can dominate that part in a cell, so these are medians over every cell.", "known_error": "These weren't themselves checked against measurements. In 356 oxide cells both constants were a median 2% above those of a method in VASP, whose static constant erred by about 25% against measured oxides. That one was 1.6 to 1.8 times too high for five of nine films with much La or Zr, and only 0.4 to 0.6 of the four highest measured constants, those of Nb₂O₅, SrTa₂O₆, LaLuO₃ and a bismuth borate.", "electronic_dielectric_constant": 4.12, "static_dielectric_constant": 13.7, "mean_born_charges_e": {"Al": 2.81, "O": -2.05, "Sn": 3.93, "Zn": 2.14}}, "notes_on_the_results": {"remarks": ["1 of the 6 melts showed Bragg peaks at first, and ended amorphous only when cooled again, faster."]}, "run_times": ["r²SCAN+rVV10 relaxation, perturbation theory with a field and Allen–Feldman sums in our DFT code, 6 runs (98 to 100 atoms): 549 to 642 s each on 16 vCPUs (AMD EPYC)."]}